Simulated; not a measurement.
{"formula": "NiPt2Cu5", "space_group": "Pbam", "property": "Bader charges", "method": {"name": "r²SCAN, with Bader's analysis of the density", "program": "our DFT code", "known_error": "In our tests on over 100 crystals, our DFT code's and VASP's mean charges of an element differed by 0.01 e in the median, and by about 0.3 e at most, in perchlorates, where our DFT code's match a calculation with all the electrons."}, "notes": ["A Bader charge is not an oxidation state: in a salt it's usually smaller, and in an alloy it also counts how the atoms share the space.", "Our own script averages the atoms' charges, and gives any maximum of the density on a bond between two like atoms of a non-metal or metalloid to those atoms.", "Electrons between the atoms, as in an electride, count as an atom's unless the density has a maximum there.", "The values leave out spin–orbit coupling.", "The remaining notes are on the crystal's structure and ground state.", "r²SCAN can give a metal moments that are too large, or that the real one lacks, and can choose the wrong order."], "caution": "The crystal's structure or ground state is in some doubt; see the notes after the results.", "values": {"mean_charges_e": {"Ni": 0.23, "Pt": -0.69, "Cu": 0.23}, "mean_basin_volumes_Å3": {"Ni": 10.8, "Pt": 17.5, "Cu": 10.7}}, "structure": {"cell": {"a": 5.198, "b": 10.409, "c": 3.667}, "sites": [["Ni", "2a", 0, 0, 0], ["Pt", "4h", 0.2474, 0.124, 0.5], ["Cu", "2c", 0, 0.5, 0], ["Cu", "4g", 0.0012, 0.7512, 0], ["Cu", "4h", 0.2484, 0.3747, 0.5]], "relaxed_in": "r²SCAN", "starting_structure": "a calculated one from the Alexandria database"}, "ground_state": {"method": "r²SCAN", "program": "our DFT code", "energy_above_hull_meV_per_atom": 28, "magnetic_order": "ferromagnetic", "kind_of_order_is_decided_in_this_method": false}, "notes_on_the_results": {"notes": ["The remaining notes are on the crystal's structure and ground state.", "The magnetic order is undecided, since the lowest states are too close to rank with confidence."]}, "run_times": {"this_property": ["Our DFT code, r²SCAN single point with Bader charges (16 atoms, 448 k-points, spin-polarised): 66 s on 16 vCPUs (AMD EPYC)."]}}